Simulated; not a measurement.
{"formula": "Cs4NdAc3S8", "space_group": "R-3m", "property": "band gap", "method": {"name": "HSE06, without phonons or spin–orbit coupling, but for the values that name the coupling", "program": "our DFT code", "known_error": "In our tests on six semiconductors with 4f electrons in the core, HSE06's gap was narrower than the measured one, mostly an edge of absorption, by 0.35 eV on average and by up to 0.6."}, "notes": ["Whether the gap is direct is left open, since the calculated cell is nearly 4 copies of a smaller one, whose bands it folds together.", "Real 4f levels can lie within the gap, and absorb light below it.", "The remaining notes are on the crystal's structure and ground state.", "Nd is calculated as trivalent, with its 4f electrons held in the core, so their moment and levels are left out. Its PAW file is pslibrary's, regenerated with an added f projector that was set by agreement with VASP.", "The ground state's values with spin–orbit coupling are our DFT code's without it, plus the changes that VASP finds in r²SCAN, since our DFT code can't add it with our PAW files that hold 4f electrons in the core."], "values": {"band_gap_eV": 3.4, "gap_type": null, "least_direct_gap_eV": null, "band_gap_with_spin_orbit_eV": 3.3}, "structure": {"cell": {"a": 8.787, "c": 24.176}, "sites": [["Cs", "3a", 0, 0, 0], ["Cs", "9e", 0.5, 0, 0], ["Nd", "3b", 0, 0, 0.5], ["Ac", "9d", 0.5, 0, 0.5], ["S", "6c", 0, 0, 0.2321], ["S", "18h", 0.1614, 0.8386, 0.5639]], "relaxed_in": "r²SCAN+rVV10", "starting_structure": "a calculated one from the Alexandria database"}, "ground_state": {"method": "r²SCAN+rVV10", "program": "our DFT code", "energy_above_hull_meV_per_atom": 8, "band_gap_eV": 2.8, "band_gap_with_spin_orbit_eV": 2.7, "magnetic_order_without_4f_moments": "none"}, "notes_on_the_results": {"notes": ["The gap with spin–orbit coupling is HSE06's, less the 0.10 eV that the coupling takes from the gap in VASP's r²SCAN on this structure. That is only an estimate. The coupling can't be added in our DFT code, since our PAW files with 4f electrons in the core are only scalar-relativistic."]}, "run_times": {"this_property": ["Our DFT code, HSE06 single point with band energies (16 atoms, 25 k-points, bands at 4 k-points): 5.7 min on 32 vCPUs (Intel Xeon)."]}}